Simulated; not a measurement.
{"formula": "Sc3Cu3Ga8", "space_group": "Immm", "property": "orbital make-up of the electronic states", "method": {"name": "r²SCAN, with Löwdin's projections of the states", "program": "our DFT code", "known_error": "In our tests on 61 crystals, our DFT code and VASP agreed within 0.05 eV on a centre and 1 point on a share nine times in ten, but another choice of orbitals often changes a share by 10 to 60% of itself, and typically moves a centre by 0.1 eV, or by 0.3 for an early metal's d and 0.7 for a metal's p."}, "notes": ["Our DFT code projects the states on free atoms' orbitals, made orthogonal by Löwdin's method, and our own script averages over energy, so counts and shares are approximate.", "A shell's centre is the mean energy of the middle 80% of its filled states, over all its element's atoms, and its marks are the means around their 10% and 90% points. Its count includes its share of the bonds, so a formally empty shell has one too.", "Energies are from the Fermi level, and states are counted down to −12 eV, or −17 for Sc 3d, Ga 4s and Ga 4p. A shell may have gaps between its marks, so its centre is a mean and needn't be a level. Weight in a distant band can pull a mark far out, and the centre too.", "Densities of states are of both spins, and are converged to about 5%, except beside narrow peaks and in dips. Those at the Fermi level are averaged over about 0.1 eV, so beside a steep edge they take in its tail.", "The rest of the states lies in shells that aren't named, such as most elements' outer s, or in no orbital, as between the atoms. Most metals' empty p shells aren't projected on, so their neighbours' counts and shares take in part of that weight.", "The d shell of Sc is wide enough to take in part of the neighbours' states, so its weight in the filled states and at the Fermi level can be too high."], "values": {"filled_shells": {"Sc 3d": {"electrons_per_atom": 1.9, "centre_eV": -2.15, "lower_mark_eV": -6.4, "upper_mark_eV": -0.3}, "Cu 3d": {"electrons_per_atom": 9.7, "centre_eV": -3.75, "lower_mark_eV": -4.7, "upper_mark_eV": -2.6}, "Ga 4s": {"electrons_per_atom": 1.0, "centre_eV": -7.38, "lower_mark_eV": -10.6, "upper_mark_eV": -2.6}, "Ga 4p": {"electrons_per_atom": 2.4, "centre_eV": -3.96, "lower_mark_eV": -8.7, "upper_mark_eV": -1.2}}, "states_at_the_fermi_level_per_eV_per_atom": 0.37, "mean_states_per_eV_per_atom_in_ranges_from_the_fermi_level": {"−1.5 to 0 eV": 0.32, "−0.3 to 0 eV": 0.28, "0 to 0.3 eV": 0.4, "0 to 1.5 eV": 0.44}, "shares_at_the_fermi_level_percent": {"Sc 3d": 53, "Ga 4p": 26, "Cu 3d": 8, "Ga 4s": 6, "the rest": 8}, "states_at_the_fermi_level_per_eV_per_atom_of_its_element": {"Sc 3d": 0.9, "Cu 3d": 0.14, "Ga 4s": 0.038, "Ga 4p": 0.17}}, "structure": {"cell": {"a": 4.062, "b": 9.291, "c": 11.844}, "sites": [["Sc", "2a", 0, 0, 0], ["Sc", "4i", 0, 0, 0.2998], ["Cu", "2d", 0.5, 0, 0.5], ["Cu", "4h", 0, 0.1794, 0.5], ["Ga", "8l", 0, 0.2937, 0.1324], ["Ga", "8l", 0, 0.3671, 0.3493]], "relaxed_in": "r²SCAN", "starting_structure": "a calculated one from the Alexandria database"}, "ground_state": {"method": "r²SCAN", "program": "our DFT code", "energy_above_hull_meV_per_atom": 12, "magnetic_order": "none"}, "notes_on_the_results": {"notes": ["Within 1.5 eV of the Fermi level the density of states, per eV and atom and averaged over about 0.1 eV, is highest (0.58) at the upper end of that range. Within 1.5 eV of the Fermi level it is lowest (0.23) at −0.30 eV."]}, "run_times": {"this_property": ["Our DFT code, r²SCAN single point with density of states (14 atoms, 10×10×10 k-mesh, 18×18×18 k-mesh for the density of states): 2.4 min on 16 vCPUs (AMD EPYC)."]}}